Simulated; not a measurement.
{"material": "amorphous Ti₆₂N₂₆Zn₁₂", "family": "amorphous metals", "design": {"base": "Ti", "second": "Zn", "second_percent": 12, "third": "N", "third_percent": 26, "fourth": null, "fourth_percent": 0}, "nominal_atomic_percent": {"N": 26.0, "Ti": 62.0, "Zn": 12.0}, "method": "The learned potential PET-MAD-S 1.6 cooled 6 melts of about 100 atoms (starting temperature 2800 to 3200 K) at 65 to 540 K/ps, with its pressure corrected to DFT's, to 45% of their starting temperature, and then to 300 K in a few ps. r²SCAN then relaxed each glass's atoms and volume at 0 K. Where there is nitrogen, springs keep its atoms from pairing while a cell is hot, so a real melt might lose that nitrogen as gas. So fast a quench leaves more disorder than a real glass has, and the composition may really crystallise or unmix. VASP then calculated the cells in r²SCAN at one k-point, without spin. A cell counts as relaxed if no force is over 0.15 eV/Å. For the moduli, our DFT code relaxed the atoms of each cell further, to a tolerance of 0.01 eV/Å, in r²SCAN at one k-point, at VASP's volume and with spin treated as in VASP. In the cells that gave moduli, atoms moved by up to 1.51 Å, so some of the moduli are of a slightly different structure from the other values'. Our DFT code then relaxed the atoms again under each of six strains, at ±1%. A cell gives no moduli if an atom then moves by over 0.15 Å. The cells that stay elastic may be stiffer than the others. One k-point is coarse for a metal, so a finer mesh could move the moduli either way. The moduli are Voigt's averages, an upper bound. Neighbours are counted within the mean of their solid-angle shells (but within 0.4 Å of the sum of their covalent radii for a pair with N), and their means are over the atoms. The mean bond length averages each kind of bond's median. The formation energy is from the elements' crystals and molecules, whose runs had their own cutoff and k-meshes, with no correction.", "check_against_measurements": {"summary": "Against measurements on amorphous metals, this method's mean error, and its root-mean-square error in a change, were: density 3% high and 9% (31 cases); Young's modulus 9% low and 17% (58 cases, and 2 with no value). Over amorphous materials of all sorts, they were 1% high and 2% for 50 bond lengths, and 1% high and 13% for 53 coordination numbers. No formation energy or thermal conductivity was compared. Magnetisations were compared almost only for alloys rich in Fe, Co and Ni. The spins start parallel, so a dilute alloy can keep a moment here and really be no ferromagnet, as Co₄₅Y₅₅ did, with 0.12 T. Moduli for which DFT relaxed the atoms under strain, as here, weren't compared with measurements. In those that were, a learned potential proposed how the atoms shift, which relaxes them less fully, and so gives stiffer values. So this record's method is probably further below measured moduli, on average, than that comparison shows.", "properties": {"density": {"bar": "missed, with an error in a change of 9%, against a bar of 5.5% and 80% for predicting no change", "least_change_taken_as_resolved": "10%"}, "Young's modulus": {"bar": "unchecked", "least_change_taken_as_resolved": "22%"}}}, "density_g_per_cm3": {"mean": 5.07, "standard_error": 0.01, "cells": 6}, "youngs_modulus_gpa": {"mean": 137.773, "standard_error": 8.634, "cells": 4}, "mean_coordination": {"mean": 10.777, "standard_error": 0.045, "cells": 6}, "mean_bond_length_angstrom": {"mean": 2.667, "standard_error": 0.005, "cells": 6}, "formation_energy_ev_per_atom": {"mean": -0.9, "standard_error": 0.011, "cells": 6}, "reuss_lower_bound_on_youngs_modulus_gpa": 128.151, "neighbours": {"N": {"Ti": {"number": 5.846, "median_distance_angstrom": 2.089}, "Zn": {"number": 0.038, "median_distance_angstrom": 2.235}}, "Ti": {"N": {"number": 2.452, "median_distance_angstrom": 2.089}, "Ti": {"number": 8.823, "median_distance_angstrom": 2.944}, "Zn": {"number": 1.651, "median_distance_angstrom": 2.801}}, "Zn": {"N": {"number": 0.083, "median_distance_angstrom": 2.235}, "Ti": {"number": 8.528, "median_distance_angstrom": 2.801}, "Zn": {"number": 1.667, "median_distance_angstrom": 2.584}}}, "notes_on_the_results": {"remarks": ["3 of the 6 melts showed Bragg peaks at first, and ended amorphous only when cooled again, faster.", "Cell 1 gave no elastic constants. An atom moved by over 0.15 Å under a strain of 1%, which doesn't count as elastic.", "Cell 6 gave no elastic constants. An atom moved by over 0.15 Å under a strain of 1%, which doesn't count as elastic."]}, "run_times": ["tight r²SCAN relaxation in our DFT code, 6 runs (100 atoms): 33 to 120 s each on 16 vCPUs (AMD EPYC, Intel Xeon).", "r²SCAN relaxations in our DFT code at a strain of each sign, 27 runs (100 atoms): 54 to 164 s each on 16 vCPUs (AMD EPYC, Intel Xeon)."]}